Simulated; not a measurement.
{"formula": "NaBaAlS3", "space_group": "Pnma", "property": "lattice thermal conductivity", "of": {"temperature_K": 600}, "method": {"name": "the phonons' Boltzmann equation with three-phonon, four-phonon and isotope scattering, and wave-like tunnelling between branches, on forces from r²SCAN", "program": "The DFT code, phono3py 4.13 and FourPhonon 1.3, with our own scripts for the force constants", "known_error": "In our tests near 300 K, some in PBEsol, crystals that were too anharmonic for this method or had imaginary modes came out at 0.3 to 4 times the measured value."}, "notes": ["An element's sites are numbered in the order in which the structure lists them.", "Wavevectors q are in the reciprocal axes of the conventional cell.", "The remaining notes are on the crystal's structure and ground state.", "The gap in r²SCAN is typically 20 to 30% too narrow, by our tests."], "caution": "Some of these results are doubtful; see the notes after them.", "values": {"conductivity_W_per_m_K": null}, "structure": {"cell": {"a": 19.763, "b": 8.845, "c": 6.887}, "sites": [["Na", "4a", 0, 0, 0], ["Na", "4c", 0.102, 0.25, 0.3246], ["Ba", "8d", 0.169, 0.5104, 0.7361], ["Al", "4c", 0.3133, 0.25, 0.749], ["Al", "4c", 0.457, 0.25, 0.8924], ["S", "4c", 0.0572, 0.25, 0.7518], ["S", "4c", 0.2422, 0.25, 0.9973], ["S", "4c", 0.2488, 0.25, 0.4878], ["S", "4c", 0.4543, 0.25, 0.2169], ["S", "8d", 0.1108, 0.5575, 0.2697]], "relaxed_in": "r²SCAN", "starting_structure": "a measured one from the Crystallography Open Database"}, "ground_state": {"method": "r²SCAN", "program": "dft", "energy_above_hull_meV_per_atom": 0, "magnetic_order": "none"}, "notes_on_the_results": {"notes": ["The conductivity isn't settled, since at 600 K the calculated widths of its phonons are on average 16.0% of their frequencies, counting none as over 100%, and we trust this perturbation theory only up to 8%. Without four-phonon scattering, whose calculated rates are unsure once they are so high, the mean width would be 8.1%. The fitted force constants give no imaginary phonon.", "The solution itself came to 0.46 W/(m K), as a mean over directions. That and the figures below may be far off, and count as no values. In our tests, crystals that were too anharmonic mostly came out at 0.4 to 0.9 times their measured conductivities, but CuI at 4 times. The force constants were fitted to the forces in 36 randomly displaced supercells, with Born charges found by perturbation theory with r²SCAN.", "By direction, the solution came to 0.46 W/(m K) along a, 0.48 along b and 0.43 along c.", "The heat capacity is 1.61 MJ/(m³ K). In displacements as large as classical thermal motion's, the cubic forces are 28% of the harmonic ones. The strongest bonds set that figure, which says little of a loosely held atom. Over all the modes, most of which carry little heat, the phonons' widths are on average 16.0% of their frequencies, and would be 8.1% without four-phonon scattering. Four-phonon collisions make 22% of the scattering of those that carry the heat.", "Half of the heat is carried by phonons below 34 cm⁻¹, and nine tenths below 237, in a spectrum that reaches 516 and whose widest gap runs from 373 to 417. Half is carried by free paths of over 3.8 nm, in modes that hold 0.54% of the heat capacity. Half is carried by phonons that are faster than 2.1 km/s, and half by those that live longer than 1.6 ps. These medians follow whichever modes still carry the heat, so more scattering can raise them.", "By frequency, in steps of 50 cm⁻¹ from zero, the shares of the heat are 71, 6, 4, 5, 4, 1, 0, 0, 2 and 6%, with 1% above 500. By branch, counted from the lowest at each wavevector, the first 6 carry 17, 25, 12, 5, 10 and 3%, and the other 138 together 28%.", "These are the 8 modes with the largest shares of the heat on this mesh of 105 wavevectors, each with its number of equivalent wavevectors, its frequency, speed and lifetime, and their joint share: branch 2 at q = (1/3, 0, 0), ×2, 15 cm⁻¹, 2.6 km/s, 12 ps, 4.8%; branch 3 at q = (0, 0, 1/7), ×2, 26 cm⁻¹, 3.3 km/s, 5.6 ps, 4.4%; branch 5 at q = (1/3, 1/5, 0), ×4, 43 cm⁻¹, 3.8 km/s, 1.9 ps, 3.6%; branch 2 at q = (0, 1/5, 1/7), ×4, 26 cm⁻¹, 2.3 km/s, 5.4 ps, 3.6%; branch 2 at q = (1/3, 1/5, 1/7), ×8, 29 cm⁻¹, 2.2 km/s, 3.1 ps, 3.4%; branch 2 at q = (0, 1/5, 0), ×2, 20 cm⁻¹, 2.6 km/s, 5.8 ps, 3.2%; branch 2 at q = (1/3, 0, 1/7), ×4, 22 cm⁻¹, 2.4 km/s, 4.2 ps, 2.9%; branch 1 at q = (1/3, 0, 1/7), ×4, 21 cm⁻¹, 2.3 km/s, 4.3 ps, 2.6%. The modes nearest Γ also stand for the longer waves that the mesh misses, so their shares, and those of the lowest frequencies, depend on the mesh. The four-phonon rates are sampled at random, so the lifetime and share of a mode that is scattered mostly that way can be far off.", "It would be 13% higher without four-phonon scattering, the same with one isotope of each element, and the same by relaxation times, which treat every collision as resisting the flow. Tunnelling between modes gives 62% of it, or 0.28 W/(m K), which is left out of the shares of the heat above. Our own correction for the longest sound waves, which phono3py's mesh samples poorly, gives 7% of the conductivity. In grains of 100 nm, whose walls scatter every phonon, it is 0.44 W/(m K), or 96% as much. That includes 0.28 W/(m K) of tunnelling, which was calculated again with the walls' scattering added to the modes' widths. Of the heat in those grains, tunnelling aside, half is carried below 36 cm⁻¹ and nine tenths below 265, and the lowest three branches carry 52%. With tunnelling, the conductivity within such a grain is 0.44 W/(m K) along a, 0.47 along b and 0.41 along c. Tunnelling isn't calculated again for the mean values without four-phonon scattering and with one isotope of each element, but is held at 0.28 W/(m K).", "By the fitted force constants, the lowest optical mode at Γ is 33 cm⁻¹, moving the atoms mostly along c, with 74% of its kinetic energy on Ba and 17% on S; and the lowest mode of the waves that double the cell, at q = (1/2, 0, 0), is 18 cm⁻¹, moving the atoms mostly along c, with 49% of its kinetic energy on Ba and 34% on S (11% on S5). Under 40 cm⁻¹ the fit can be off by tens of cm⁻¹, and can hide a weak instability. A mode can be low because its atoms are heavy, so these shares needn't show which atom is held most loosely.", "At 600 K its phonons are strongly damped. Heat then also shifts their frequencies, which is left out, and can change the value by a third or more.", "A separate calculation of its harmonic spectrum, by frozen waves, found no imaginary mode at its own wavevectors.", "The remaining notes are on the crystal's structure and ground state.", "The crystal's relaxation moved far from the starting structure."]}, "run_times": {"this_property": ["Drawing of randomly displaced supercells: 3 s on 4 vCPUs (Intel Xeon).", "r²SCAN single point, 40 runs: from 18 s (144 atoms, 2 k-points) to 2.7 min (240 atoms, 2×2×2 k-mesh) on 16 vCPUs (Intel Xeon), summing to 31 min.", "r²SCAN DFPT permittivity and Born charges with their ground state (48 atoms, 8 k-points, further k-points of its own for the field's response): 5.2 min on 16 vCPUs (Intel Xeon).", "phono3py and FourPhonon, phonon Boltzmann transport with three-phonon scattering and randomly sampled four-phonon processes, after a fit of force constants to given forces (48 atoms, 105 three-phonon q-points): 10 min on 16 vCPUs (Intel Xeon).", "Together these used 12 vCPU-hours."]}}